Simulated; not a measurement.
{"formula": "CsRb2Ge2Cl7", "space_group": "C2/m", "property": "refractive index and optical absorption", "method": {"name": "r²SCAN+rVV10 by independent particles, moved to HSE06's gap, without excitons, local fields, phonons or spin–orbit coupling", "program": "dft", "known_error": "In our tests on 54 crystals with direct gaps over 1.2 eV, it missed the refractive index measured below the gap by 3% on average, while Abbe numbers were about a quarter too high, and absorption near the edge was often only half the measured."}, "notes": ["The onsets share the error of HSE06's gap. In our tests on 31 oxides and halides of Zn, Cd, Ga, In, Ge, Sn or Sb, HSE06's gap was nearly always narrower than the measured one, by 0.55 eV on average.", "Coordinates of k are in the reciprocal axes of the conventional cell.", "The remaining notes are on the crystal's structure and ground state.", "The gap of a halide in r²SCAN+rVV10 is typically 25 to 35% too narrow, by our tests."], "caution": "Some of these results are doubtful; see the notes after them.", "structure": {"cell": {"a": 7.433, "b": 7.479, "c": 13.869, "beta": 105.89}, "sites": [["Cs", "2a", 0, 0, 0], ["Rb", "4i", 0.1854, 0, 0.3624], ["Ge", "4i", 0.4035, 0, 0.7964], ["Cl", "2b", 0, 0.5, 0], ["Cl", "4i", 0.3044, 0, 0.6032], ["Cl", "8j", 0.1283, 0.267, 0.8005]], "relaxed_in": "r²SCAN+rVV10", "starting_structure": "a calculated one from the Alexandria database"}, "values": {"refractive_index_at_long_wavelengths": 1.97, "electronic_permittivity": 3.88, "refractive_index_at_589_nm": 2.14, "refractive_index_at_589_nm_by_polarisation": {"nearly perpendicular to the ab plane": 2.03, "at 5° from a": 2.18, "along b": 2.22}, "birefringence_at_long_wavelengths": 0.065, "birefringence_at_589_nm": 0.184, "abbe_number": null, "onset_of_direct_absorption_at_1_per_μm_eV": 2.39, "onset_above_band_gap_eV": 0.0, "onset_of_direct_absorption_at_10_per_μm_eV": 3.22, "direct_absorption_at_589_nm_per_μm": 0, "efficiency_of_an_ideal_solar_cell_0.5_μm_thick_by_direct_absorption_percent": 14.5}, "ground_state": {"method": "r²SCAN+rVV10", "program": "dft", "energy_above_hull_meV_per_atom": 22, "magnetic_order": "none"}, "notes_on_the_results": {"notes": ["Every transition is moved up by 0.45 eV, which makes the least direct gap 2.39 eV, as in HSE06. That is also its band gap.", "The transition across r²SCAN+rVV10's least direct gap, at the zone-boundary point k = (0, 1, 0), is allowed: its Kane energy 2|p|²/m is 3.15 eV, as a mean over polarisations. Another strong transition lies only 0.03 eV higher, and isn't counted.", "Some polarisation reaches 1 per μm at 2.39 eV, and at 3.06 eV all of them do, a spread of 0.67 eV. The first polarisation lies along b and the last nearly perpendicular to the ab plane, 90° apart.", "Up to 9 eV, the mean ε₂, smoothed by 0.1 eV, has peaks of 2.9 at 3.8 eV, 3.1 at 4.6 eV and 2.9 at 6.9 eV.", "The mean index rises by 0.1436 from 656 to 486 nm, for an Abbe number of 8.0, which doesn't count, since the crystal absorbs at or near those wavelengths.", "Sunlight (AM1.5G) offers 7.6 mA/cm² above the band gap of 2.39 eV, of which a film 500 nm thick on a mirror, with no reflection at its front, absorbs 7.5. With only the radiative loss of a perfect absorber with that gap, a film's efficiency would be 14.5%.", "Spin–orbit coupling, which is left out, narrows the band gap by 0.05 eV, and may move the onsets by as much."]}, "run_times": {"this_property": ["HSE06 single point with band energies (12 atoms, 30 k-points, bands at 1 k-point): 14 s on 16 vCPUs (Intel Xeon).", "r²SCAN+rVV10 single point with independent-particle optics (12 atoms, 48 k-points, 117 bands, k·p interpolation between the k-points): 51 s on 4 vCPUs (Intel Xeon).", "r²SCAN+rVV10 single point with independent-particle optics (12 atoms, 48 k-points, 1 k-point for the optics, 24 empty bands): 36 s on 4 vCPUs (Intel Xeon).", "Together these used 9.5 vCPU-minutes."]}}